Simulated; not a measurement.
{"material": "Zr5Sb4", "space_group": "P6_3/mcm (193)", "method": "Plane-wave PAW DFT in our DFT code, on a perfect, fully ordered crystal, which may really be disordered, or stable only at another pressure or temperature. The main method, r²SCAN, relaxed it at 0 K within its space group, and searched its primitive cell for a lower electronic or magnetic state. Its Fermi surface is in r²SCAN, PBEsol, LAK (the meta-GGA of Lebeda, Aschebrock and Kümmel), HSE06 and r²SCAN with spin–orbit coupling, all from that structure and any moments, with no further search. Spin–orbit coupling is left out unless it's named. The interpolated bands were cut into sheets at a row of energies, for a thermal mean at 295 K, and Chambers's formula was summed over the electrons' semiclassical orbits on them, without magnetic breakdown. Except in any section on phonons, the scattering isn't calculated. Every state is assumed to have either the same mean free path λ or the same relaxation time, whose size then cancels from the weak-field Hall coefficient. In r²SCAN, PBEsol, LAK, HSE06 and r²SCAN with spin–orbit coupling the sheets are the program's coarser ones, since the run with the usual ones failed. The Hall tensors for assumed scattering in r²SCAN, PBEsol, LAK, HSE06 and r²SCAN with spin–orbit coupling, at 295 K, and any bands' parts of them, come instead from further runs, in which our own code summed the weak-field limit of Chambers's formula over the sheets' triangles, with no orbits. Those sheets were cut at the usual accuracy, though in PBEsol, LAK, HSE06 and r²SCAN with spin–orbit coupling without the program's optional refinement.", "definitions": "The Hall tensor R is that of E = (R B) × J, and is negative for electrons. Its mean is a third of its trace. The Hall density is 1/|eR|, from that mean, and counts the carriers only for a single round pocket. ρλ is the resistivity times an equal path, and its mean is that of the mean conductivity. The Hall mobility is the size of the mean R over the mean resistivity, so in an anisotropic metal it mixes directions. It's left out where the anisotropy is extreme, or puts it above the mobility for every choice of axes. The ballistic conductance is per area of the named plane. x lies along a, y in the plane of a and b, and z at right angles to both.", "tests": "Our tests, as shares of a Hall tensor's largest component (or of 0.5e-10 m³/C, if that is more), for assumed scattering: in the main method, finer meshes and sheets moved about 4,000 metals' tensors at 0 K by a median 0.3%, about one in 100 by over 10%, and the worst by 56%. Our own sum over the triangles stands in for the orbits where the usual sheets failed, where ρλ differs over tenfold between directions, or where the tensors at 0 and 295 K lie very far apart. In PBEsol, VASP with BoltzTraP2 repeated 131 cells of up to 8 atoms within a median 2.5% for equal paths and 5% for equal times, though a tenth were over about 20% off, and the worst 73%. The finer settings moved the mean transverse magnetoresistance at 100 T nm by a median 0.3% of itself and up to 20%, where it's over 0.001%. HSE06's k-mesh is twice as coarse as the others', and neither it nor the phonons' meshes were tested.", "lab_check": "Our Hall coefficients missed their lab check, which was fixed beforehand for equal paths. In 15 nonmagnetic compounds at room temperature, two of them silicides and none an aluminide, the main method's differed from the measured ones by a median 59%, with one sign wrong, and 5 of 14 elements' signs were wrong too. For equal times the compounds' differed by 57%, with no sign wrong. With the phonons' own scattering they differed by 39%, with no sign wrong, in the 14 that gave a value. Most of the measurements are of films or were read off figures, and three doubtful ones were left out. Other studies of three of our worst misses, which we looked for only afterwards, differ from those used by up to tenfold and lie nearer to ours, so these figures may overstate our errors up to twofold.", "series": ["The Sb–Zr system: Hall coefficients", "Crystals in P6_3/mcm with 4+6 Zr and 2+6 X in the primitive cell: Hall coefficients"], "doubts": ["Some of these results are doubtful; see the notes after them."], "with_the_phonons'_scattering": "Its phonons weren't calculated, so its stability is unchecked too.", "Hall_coefficient_at_295_K_for_assumed_scattering_1e-10_m3_C": {"r²SCAN": {"equal_mean_free_paths": {"field along a": -5.98, "field along c": 16.0, "mean": 1.36}, "equal_relaxation_times": {"field along a": -9.38, "field along c": 8.35, "mean": -3.47}}, "PBEsol": {"equal_mean_free_paths": {"field along a": -5.56, "field along c": 15.9, "mean": 1.59}, "equal_relaxation_times": {"field along a": -9.93, "field along c": 6.89, "mean": -4.32}}, "LAK": {"equal_mean_free_paths": {"field along a": -5.77, "field along c": 14.4, "mean": 0.963}, "equal_relaxation_times": {"field along a": -9.57, "field along c": 6.64, "mean": -4.17}}, "HSE06": {"equal_mean_free_paths": {"field along a": -6.7, "field along c": 14.6, "mean": 0.414}, "equal_relaxation_times": {"field along a": -9.81, "field along c": 8.35, "mean": -3.76}}, "r²SCAN with spin–orbit coupling": {"equal_mean_free_paths": {"field along a": -6.63, "field along c": 14.9, "mean": 0.537}, "equal_relaxation_times": {"field along a": -9.97, "field along c": 7.31, "mean": -4.21}}}, "its_mean_for_equal_paths": {"sign": "All 5 methods with a value have it positive, though they share that assumption.", "range_across_methods_1e-10_m3_C": 1.18, "as_percent_of_their_mean_size": 120.0, "equal_times_give_the_opposite_sign_in": ["r²SCAN", "PBEsol", "LAK", "HSE06", "r²SCAN with spin–orbit coupling"]}, "by_band_in_r²SCAN_for_equal_paths": {"about": "The bands near the Fermi level, upwards in energy, but for those with next to no part. Two that a screw axis sticks together on a face of the zone count as one.", "bands": [{"percent_of_the_conductivity": 47.8, "part_of_the_mean_Hall_coefficient_1e-10_m3_C": 3.68}, {"percent_of_the_conductivity": 52.2, "part_of_the_mean_Hall_coefficient_1e-10_m3_C": -2.31}, {"percent_of_the_conductivity": 0.0, "part_of_the_mean_Hall_coefficient_1e-10_m3_C": -0.009}]}, "magnetoresistance": {"about": "The rise of the resistivity in a field, in % and to no finer than 0.001, for equal paths. It depends only on the field times the path. A mean is over fields and currents along x, y and z. These values have no lab check.", "transverse_mean": {"r²SCAN": {"100 T nm": 4.1, "1000 T nm": 66.0}, "PBEsol": {"100 T nm": 4.4, "1000 T nm": 69.0}, "LAK": {"100 T nm": 4.2, "1000 T nm": 68.0}, "HSE06": {"100 T nm": 4.0, "1000 T nm": 68.0}, "r²SCAN with spin–orbit coupling": {"100 T nm": 3.6, "1000 T nm": 61.0}}, "longitudinal_mean": {"r²SCAN": {"100 T nm": 2.1, "1000 T nm": 25.0}, "PBEsol": {"100 T nm": 2.3, "1000 T nm": 27.0}, "LAK": {"100 T nm": 2.2, "1000 T nm": 28.0}, "HSE06": {"100 T nm": 2.1, "1000 T nm": 26.0}, "r²SCAN with spin–orbit coupling": {"100 T nm": 1.7, "1000 T nm": 23.0}}, "in_r²SCAN_at_100_T_nm": {"field along x": {"current along x": 2.7, "current along y": 5.6, "current along z": 3.3}, "field along y": {"current along x": 5.6, "current along y": 2.7, "current along z": 3.3}, "field along z": {"current along x": 3.4, "current along y": 3.4, "current along z": 0.89}}}, "Fermi_surface": {"r²SCAN": {"rho_lambda_1e-16_ohm_m2": {"along a": 26.1, "along c": 12.4, "mean": 19.1}, "mean_speed_1e5_m_s": 3.79, "ballistic_conductance_1e15_S_m2": {"(0001)": 0.501, "(10-10)": 0.313, "(11-20)": 0.317, "(10-11)": 0.456}}, "PBEsol": {"rho_lambda_1e-16_ohm_m2": {"along a": 27.0, "along c": 12.8, "mean": 19.7}, "mean_speed_1e5_m_s": 3.55, "ballistic_conductance_1e15_S_m2": {"(0001)": 0.487, "(10-10)": 0.303, "(11-20)": 0.307, "(10-11)": 0.442}}, "LAK": {"rho_lambda_1e-16_ohm_m2": {"along a": 25.3, "along c": 12.7, "mean": 19.0}, "mean_speed_1e5_m_s": 3.79, "ballistic_conductance_1e15_S_m2": {"(0001)": 0.494, "(10-10)": 0.321, "(11-20)": 0.325, "(10-11)": 0.452}}, "HSE06": {"rho_lambda_1e-16_ohm_m2": {"along a": 26.9, "along c": 12.6, "mean": 19.5}, "mean_speed_1e5_m_s": 4.34, "ballistic_conductance_1e15_S_m2": {"(0001)": 0.491, "(10-10)": 0.305, "(11-20)": 0.308, "(10-11)": 0.446}}, "r²SCAN with spin–orbit coupling": {"rho_lambda_1e-16_ohm_m2": {"along a": 27.3, "along c": 13.0, "mean": 20.0}, "mean_speed_1e5_m_s": 3.69, "ballistic_conductance_1e15_S_m2": {"(0001)": 0.477, "(10-10)": 0.299, "(11-20)": 0.302, "(10-11)": 0.435}}}, "at_0_K": {"Hall_coefficient_1e-10_m3_C": {"r²SCAN": {"equal_mean_free_paths": {"field along a": -4.08, "field along c": 21.2, "mean": 4.33}, "equal_relaxation_times": {"field along a": -8.92, "field along c": 9.51, "mean": -2.78}}}, "largest_change_of_a_component_with_finer_meshes_and_sheets_in_r²SCAN": {"equal_mean_free_paths": {"1e-10_m3_C": 0.24, "percent_of_the_largest_component": 1.2}, "equal_relaxation_times": {"1e-10_m3_C": 0.074, "percent_of_the_largest_component": 0.8}}}, "copper_calculated_likewise": {"Hall_coefficient_at_295_K_1e-10_m3_C": {"with_the_phonons'_scattering": {"r²SCAN": -0.399, "PBEsol": -0.389, "RPBE": -0.477}, "equal_mean_free_paths": {"r²SCAN": -0.357, "PBEsol": -0.358, "LAK": -0.35, "HSE06": -0.375}, "equal_relaxation_times": {"r²SCAN": -0.452, "PBEsol": -0.453, "LAK": -0.444, "HSE06": -0.472}}, "transverse_magnetoresistance_at_100_T_nm_percent": {"r²SCAN": 0.027, "PBEsol": 0.027, "LAK": 0.027, "HSE06": 0.028}}, "structure_in_r²SCAN": {"conventional_cell": {"lengths_A": [8.8248, 8.8248, 5.9408], "angles_deg": [90.0, 90.0, 120.0]}, "primitive_vectors_A": [[8.8248, 0.0, 0.0], [-4.4124, 7.6425, 0.0], [0.0, 0.0, 5.9408]], "fractional_sites": [["Zr", 0.3333, 0.6667, 0.0], ["Zr", 0.6667, 0.3333, 0.5], ["Zr", 0.6667, 0.3333, 0.0], ["Zr", 0.3333, 0.6667, 0.5], ["Zr", 0.2809, 0.0, 0.25], ["Zr", 0.0, 0.2809, 0.25], ["Zr", 0.7191, 0.7191, 0.25], ["Zr", 0.7191, 0.0, 0.75], ["Zr", 0.0, 0.7191, 0.75], ["Zr", 0.2809, 0.2809, 0.75], ["Sb", 0.0, 0.0, 0.0], ["Sb", 0.0, 0.0, 0.5], ["Sb", 0.6106, 0.0, 0.25], ["Sb", 0.0, 0.6106, 0.25], ["Sb", 0.3894, 0.3894, 0.25], ["Sb", 0.3894, 0.0, 0.75], ["Sb", 0.0, 0.3894, 0.75], ["Sb", 0.6106, 0.6106, 0.75]]}, "notes_on_the_results": {"doubts": ["In HSE06 the program warned of a possible lower state, with a gap or unpaired spins, though true metals can get that warning too. None was searched for.", "The mean Hall coefficient's sign depends on the scattering: r²SCAN's for equal paths is the opposite of that for equal times, and so may be wrong.", "In r²SCAN its bands' parts of the mean Hall coefficient for equal paths nearly cancel, so unequal scattering could change even its sign.", "In r²SCAN its ρλ differs 2.1-fold between directions, so a polycrystal's Hall coefficient can lie far from this mean."]}, "run_times": ["r²SCAN relaxation of the crystal, with a search for lower electronic states, in our DFT code (18 atoms): 112 s on 32 vCPUs (AMD EPYC).", "r²SCAN Fermi sheets at 295 K, with their orbits in a magnetic field, in our DFT code, in which at least one calculation stopped for want of memory: 91 s on 16 vCPUs (Intel Xeon).", "r²SCAN Fermi sheets at 295 K, with their orbits in a magnetic field, in our DFT code (18 atoms): 132 s on 16 vCPUs (Intel Xeon).", "r²SCAN Fermi sheets at 0 K, with their orbits in a magnetic field, in our DFT code, 2 runs (18 atoms): 40 to 132 s each on 16 vCPUs (AMD EPYC, AMD EPYC 9755).", "PBEsol Fermi sheets at 295 K, with their orbits in a magnetic field, in our DFT code, in which at least one calculation stopped for want of memory: 255 s on 16 vCPUs (Intel Xeon).", "PBEsol Fermi sheets at 295 K, with their orbits in a magnetic field, in our DFT code (18 atoms): 120 s on 16 vCPUs (Intel Xeon).", "LAK Fermi sheets at 295 K, with their orbits in a magnetic field, in our DFT code, in which at least one calculation stopped for want of memory: 130 s on 16 vCPUs (Intel Xeon).", "LAK Fermi sheets at 295 K, with their orbits in a magnetic field, in our DFT code (18 atoms): 58 s on 16 vCPUs (AMD EPYC).", "HSE06 Fermi sheets at 295 K, with their orbits in a magnetic field, in our DFT code, in which at least one calculation stopped for want of memory: 141 s on 16 vCPUs (AMD EPYC).", "HSE06 Fermi sheets at 295 K, with their orbits in a magnetic field, in our DFT code (18 atoms): 91 s on 16 vCPUs (AMD EPYC).", "r²SCAN with spin–orbit coupling Fermi sheets at 295 K, with their orbits in a magnetic field, in our DFT code, in which at least one calculation stopped for want of memory: 277 s on 16 vCPUs (Intel Xeon).", "r²SCAN with spin–orbit coupling Fermi sheets at 295 K, with their orbits in a magnetic field, in our DFT code (18 atoms): 187 s on 16 vCPUs (Intel Xeon).", "r²SCAN Fermi sheets at 295 K, for the sum over their triangles, in our DFT code (18 atoms): 475 s on 16 vCPUs (Intel Xeon).", "PBEsol Fermi sheets at 295 K, for the sum over their triangles, in our DFT code (18 atoms): 51 s on 16 vCPUs (Intel Xeon).", "LAK Fermi sheets at 295 K, for the sum over their triangles, in our DFT code (18 atoms): 114 s on 16 vCPUs (Intel Xeon).", "HSE06 Fermi sheets at 295 K, for the sum over their triangles, in our DFT code (18 atoms): 94 s on 16 vCPUs (AMD EPYC).", "r²SCAN with spin–orbit coupling Fermi sheets at 295 K, for the sum over their triangles, in our DFT code, in which at least one calculation stopped for want of memory: 106 s on 16 vCPUs (AMD EPYC).", "r²SCAN with spin–orbit coupling Fermi sheets at 295 K, for the sum over their triangles, in our DFT code (18 atoms): 75 s on 32 vCPUs (AMD EPYC)."]}